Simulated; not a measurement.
{"formula": "CaBi2O4", "space_group": "C2/m", "property": "point defect", "of": {"defect": "interstitial H"}, "method": {"name": "HSE06 supercell at one k-point, with the atoms held where r²SCAN left them after a search in PBEsol, and corrected for its size", "program": "VASP 6.6.1, with our DFT code for the band gap and the permittivities, and pydefect 0.10.1 for the correction"}, "notes": ["Charges from +1 to −1 were calculated, in a supercell of 56 atoms whose images lie 9.7 Å apart. There, at one mean-value k-point, away from Γ, VASP relaxed twelve defect structures with PBEsol, and then, with r²SCAN, the best at each charge that the defect held. A relaxation stops, often at its first step in the second functional, once it is predicted to gain under 4 meV more in the first or 8 meV in the second, and that gain is counted. One that runs out of steps may have up to 50 meV left. The size correction (after Kumagai and Oba) uses a static permittivity of 7 to 43 by axis.", "Only its likeliest places were calculated, so a lower one may have been missed. Only the nearest neighbours are listed, so longer bonds may be left out.", "A shallow level's depth isn't the hybrid's own, since the model takes its mass and permittivity from the study in r²SCAN. In such a compound of Bi, HSE06's gap may be too wide as well as too narrow, and the levels' depths err with it."], "values": {"host_band_gap_eV": 2.91, "stable_charges": [1, 0], "further_charges_may_be_stable": true, "transition_levels": [{"charges": "+1/0", "above_valence_band_eV": 2.9, "below_conduction_band_eV": 0.02, "kind": "shallow donor"}]}, "structure": {"cell": {"a": 11.241, "b": 3.519, "c": 6.653, "beta": 112.82}, "sites": [["Ca", "2a", 0, 0, 0], ["Bi", "4i", 0.2131, 0, 0.7294], ["O", "4i", 0.1831, 0, 0.3236], ["O", "4i", 0.368, 0, 0.0434]], "relaxed_in": "r²SCAN", "starting_structure": "a calculated one from the Alexandria database"}, "ground_state": {"method": "r²SCAN", "program": "our DFT code", "energy_above_hull_meV_per_atom": 27, "magnetic_order": "none"}, "notes_on_the_results": {"notes": ["VASP then ran HSE06 on three of the defect's structures and on the perfect cell, with the atoms held. Those are the states that were stable in r²SCAN or might become so, and the hybrid hasn't tested any other charge. The valence-band top is the perfect cell's highest level, moved by r²SCAN's step from its k-point to the true top, and the gap of 2.9 eV is HSE06's by our DFT code. These values leave out spin–orbit coupling, which narrows the ground state's gap by 0.07 eV.", "As the Fermi level rises through the gap, the defect's charge goes from +1 to 0. (+1/0) is shallow: no deeper state of its electron was found, and a hydrogen-like model with a calculated band mass of 0.5 free-electron masses binds it by roughly 0.016 eV. No negative state was found to be stable in the gap (but no starting structure put a second electron into the first one's distortion).", "Counting from the valence-band top, the study from r²SCAN's energies, in the same gap, has (+1/0) at 2.70 eV. That study's energy at a charge of 0 isn't plain r²SCAN's, whose self-interaction tends to spread a carrier. The trapped electron's energy is taken from its orbital, as calculated in the same structure without that carrier.", "At a charge of +1, it has 1 O at 0.97 Å, and one O atom has moved 0.8 Å towards it.", "The remaining notes are on the crystal's structure and ground state.", "The crystal lies 27 meV per atom above another structure of this formula, one from the Materials Project in space group C2/c.", "Without spin–orbit coupling, a wide gap in r²SCAN of an oxide of Bi is typically within about 10% of the measured edge of absorption."], "on_the_method": {"known_error": "This sort of defect wasn't checked systematically, but donors' levels deeper than 0.1 eV were 0.3 eV from measured ones on average, and anion vacancies' 0.5 eV."}}, "run_times": {"this_property": ["Our DFT code, r²SCAN single point (7 atoms, 80 k-points): 6 s on 4 vCPUs (AMD EPYC).", "Our DFT code, HSE06 single point with band energies (7 atoms, 80 k-points, bands at 2 k-points): 36 s on 16 vCPUs (AMD EPYC).", "Our DFT code, r²SCAN single point with band energies (7 atoms, 225 k-points, bands at 4 k-points): 9 s on 4 vCPUs (AMD EPYC).", "Our DFT code, r²SCAN DFPT Γ-point phonons, permittivity and Born charges with their ground state (7 atoms, 120 k-points, further k-points of its own for the field's response): 20 s on 16 vCPUs (AMD EPYC).", "pydefect, finite-size charge corrections, 19 runs: 2 to 3 s each on 4 vCPUs, summing to 45 s.", "Its runs, timed or not, include those on the perfect crystal, and the semilocal search for the defect's structures."]}}